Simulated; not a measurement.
{"formula": "Ru2Pt", "space_group": "P-3m1", "property": "orbital make-up of the electronic states", "method": {"name": "r²SCAN, with Löwdin's projections of the states", "program": "our DFT code", "known_error": "In our tests on 61 crystals, our DFT code and VASP agreed within 0.05 eV on a centre and 1 point on a share nine times in ten, but another choice of orbitals often changes a share by 10 to 60% of itself, and typically moves a centre by 0.1 eV, or by 0.3 for an early metal's d and 0.7 for a metal's p."}, "notes": ["Our DFT code projects the states on free atoms' orbitals, made orthogonal by Löwdin's method, and our own script averages over energy, so counts and shares are approximate.", "A shell's centre is the mean energy of the middle 80% of its filled states, over all its element's atoms, and its marks are the means around their 10% and 90% points. Its count includes its share of the bonds, so a formally empty shell has one too.", "Energies are from the Fermi level, and states are counted down to −12 eV. A shell may have gaps between its marks, so its centre is a mean and needn't be a level. Weight in a distant band can pull a mark far out, and the centre too.", "Densities of states are of both spins, and are converged to about 5%, except beside narrow peaks and in dips. Those at the Fermi level are averaged over about 0.1 eV, so beside a steep edge they take in its tail.", "The rest of the states lies in shells that aren't named, such as most elements' outer s, or in no orbital, as between the atoms. Most metals' empty p shells aren't projected on, so their neighbours' counts and shares take in part of that weight.", "These states are calculated without spin–orbit coupling, which would split Pt 5d."], "caution": "The crystal's structure or ground state is in some doubt; see the notes after the results.", "values": {"filled_shells": {"Ru 4d": {"electrons_per_atom": 7.1, "centre_eV": -3.18, "lower_mark_eV": -5.8, "upper_mark_eV": -0.7}, "Pt 5d": {"electrons_per_atom": 8.9, "centre_eV": -3.98, "lower_mark_eV": -6.5, "upper_mark_eV": -1.2}}, "states_at_the_fermi_level_per_eV_per_atom": 0.97, "mean_states_per_eV_per_atom_in_ranges_from_the_fermi_level": {"−1.5 to 0 eV": 0.98, "−0.3 to 0 eV": 1.02, "0 to 0.3 eV": 0.97, "0 to 1.5 eV": 1.11}, "shares_at_the_fermi_level_percent": {"Ru 4d": 70, "Pt 5d": 23, "the rest": 7}, "states_at_the_fermi_level_per_eV_per_atom_of_its_element": {"Ru 4d": 1.02, "Pt 5d": 0.66}}, "structure": {"cell": {"a": 2.707, "c": 6.689}, "sites": [["Ru", "2d", "1/3", "2/3", 0.3475], ["Pt", "1a", 0, 0, 0]], "relaxed_in": "r²SCAN", "starting_structure": "a calculated one from the Alexandria database"}, "ground_state": {"method": "r²SCAN", "program": "our DFT code", "energy_above_hull_meV_per_atom": 49, "magnetic_order": "none"}, "repeats": [{"of": "the analysis of the shells", "report": ["Our own script projected VASP's r²SCAN states of our DFT code's structure on free atoms' orbitals, made orthogonal by Löwdin's method, so counts and shares are approximate.", "Filled states per atom, of the shells that this analysis covers, with their centre, and in brackets their mean energies around the 10% and the 90% mark: Ru 4d, 7.1 electrons at −3.18 eV (−5.78 to −0.73); Pt 5d, 8.9 electrons at −3.97 eV (−6.44 to −1.20).", "Energies are from the Fermi level, and states are counted down to −12 eV. A shell may have gaps between its marks, and a little weight in a distant band can pull either one far out."]}, {"of": "the analysis of the Fermi level", "report": ["Our own script projected VASP's r²SCAN states of our DFT code's structure on free atoms' orbitals, made orthogonal by Löwdin's method, so counts and shares are approximate.", "States at the Fermi level, per eV and per atom of each element: Ru 4d 1.038 and Pt 5d 0.667. So the states there are 70% Ru 4d, 23% Pt 5d and 7% in other orbitals.", "All the states, of both spins, per eV and atom: 0.986 at the Fermi level. Below it they average 1.021 over 0.3 eV and 0.977 over 1.5 eV, and above it 0.975 and 1.110.", "Within 1.5 eV of the Fermi level, and averaged over about 0.1 eV, that density is highest (1.49) at the lower end of that range. It is lowest (0.74) at −0.75 eV."]}], "notes_on_the_results": {"notes": ["Within 1.5 eV of the Fermi level the density of states, per eV and atom and averaged over about 0.1 eV, is highest (1.49) at the lower end of that range. Within 1.5 eV of the Fermi level it is lowest (0.74) at −0.75 eV.", "The remaining notes are on the crystal's structure and ground state.", "Another structure of this formula, one from Alexandria in space group I4/mmm, lies 40 meV per atom below the crystal."]}, "run_times": {"this_property": ["Our DFT code, r²SCAN single point with density of states (3 atoms, 1,350 k-points, 7,840-point k-mesh for the density of states): 33 s on 4 vCPUs (Intel Xeon)."]}}